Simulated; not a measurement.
{"formula": "Ba4SrIn", "space_group": "P4/mmm", "property": "relaxed structure and formation energy", "method": {"name": "r²SCAN", "program": "dft", "known_error": "On alloys and other crystals with few anions or none in our tests, it missed measured formation enthalpies by 0.05 eV per atom and volumes by 1.5% on average. Its competing phases and elements may have used any of our builds. Put on one zero, their energies agreed within 0.13 meV per atom in nine of ten, but about one magnetic run in fifty ended in another state."}, "notes": ["A learned potential took the relaxation's first steps, and DFT finished it. No distortion of lower symmetry was looked for, except any that an order of spins or orbitals brings, so the crystal may be unstable against one.", "The hull is built from a list of measured and predicted phases of these elements, in the same method. Most of those were relaxed by a learned potential and then loosely by DFT, which in a few left the potential's cell as it was.", "The states at the Fermi level are averaged over about 0.1 eV.", "A label such as Ba1 counts that element's sites, in the structure's order.", "The formation energy is relative to bcc Ba, fcc Sr (ferromagnetic in r²SCAN, unlike the real metal; the moments lower that metal by about 8 meV per Sr atom) and tetragonal In.", "Our list of phases has no other structure of this formula, so none was compared."], "caution": "Some of these results are doubtful; see the notes after them.", "structure": {"cell": {"a": 4.247, "c": 18.676}, "sites": [["Ba", "2g", 0, 0, 0.3894], ["Ba", "2h", 0.5, 0.5, 0.1851], ["Sr", "1a", 0, 0, 0], ["In", "1d", 0.5, 0.5, 0.5]], "relaxed_in": "r²SCAN", "before_relaxation": {"source": "a calculated one from the Alexandria database", "space_group": "P4/mmm", "cell": {"a": 4.342, "c": 17.319}, "sites": [["Ba", "2g", 0, 0, 0.3841], ["Ba", "2h", 0.5, 0.5, 0.182], ["Sr", "1a", 0, 0, 0], ["In", "1d", 0.5, 0.5, 0.5]]}}, "values": {"formation_energy_eV_per_atom": -0.209, "energy_above_hull_meV_per_atom": 32, "cohesive_energy_eV_per_atom": 2.27, "band_gap_eV": 0.0, "states_at_fermi_level_per_eV_per_atom": 0.44, "unenhanced_sommerfeld_coefficient_mJ_per_K2_per_mol_of_atoms": 1.04, "density_g_per_cm3": 3.7, "volume_Å3_per_atom": 56.16, "magnetic_order": "antiferromagnetic", "kind_of_order_is_decided_in_this_method": true, "net_moment_μB_per_formula_unit": 0.0, "dimensions_of_bonding": 3, "is_polar": false, "nearest_neighbours_Å": {"Ba–In": 3.64, "Ba–Ba": 4.13, "Sr–Sr": 4.25}, "neighbours": {"Ba1": "4 In at 3.64 Å and 9 Ba (1 at 4.13, 4 at 4.25 and 4 at 4.86 Å)", "Ba2": "8 Ba (4 at 4.25 and 4 at 4.86 Å) and 4 Sr at 4.58 Å [cuboctahedron]", "Sr": "4 Sr at 4.25 Å and 8 Ba at 4.58 Å [cuboctahedron]", "In": "8 Ba at 3.64 Å [cube]"}, "lowest_mixture_of_other_formulas": [{"formula": "Ba28In11", "space_group": "Imm2", "share_of_atoms": 0.435, "formation_energy_eV_per_atom": -0.395, "structure_is_by_analogy": true}, {"formula": "Ba13Sr2", "space_group": "P-1", "share_of_atoms": 0.409, "formation_energy_eV_per_atom": -0.022, "structure_is_from": "Alexandria"}, {"formula": "Sr28In11", "space_group": "Imm2", "share_of_atoms": 0.156, "formation_energy_eV_per_atom": -0.388, "structure_is_from": "the Materials Project"}], "energy_above_that_mixture_meV_per_atom": 32}, "notes_on_the_results": {"notes": ["DFT often gives a metal weak moments that the real one lacks, so this one's may not be real."]}, "run_times": {"relaxation_and_ground_state": ["The learned potential PET-MAD, first guess at the structure, which DFT may not use (6 atoms): 10 s on 4 vCPUs (AMD EPYC).", "r²SCAN single point, 15 runs: from 8 s (6 atoms, 98 k-points, light settings) to 78 s (12 atoms, 64 k-points, spin-polarised, light settings) on 4 vCPUs (AMD EPYC), summing to 8.6 min.", "r²SCAN single point, 3 runs (spin-polarised, light settings): from 47 s (12 atoms, 64 k-points) to 92 s (24 atoms, 32 k-points) on 16 vCPUs, summing to 3.1 min.", "r²SCAN relaxation, 4 runs (spin-polarised): from 25 s (12 atoms, 81 k-points, 5 steps) to 56 s (6 atoms, 256 k-points, 7 steps) on 16 vCPUs (AMD EPYC), summing to 2.8 min.", "r²SCAN single point with band energies (12 atoms, 128 k-points, bands at 69 k-points, spin-polarised): 37 s on 16 vCPUs (AMD EPYC).", "Together these used 2.3 vCPU-hours."]}}